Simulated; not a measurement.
{"formula": "RbPt2Se3", "space_group": "R-3m", "property": "spin–orbit splittings at the band edges", "method": {"name": "r²SCAN with spin–orbit coupling", "program": "dft", "known_error": "In our tests on 11 semiconductors with no atom heavier than tellurium, r²SCAN's split-off energies were typically 5% under the measured ones (in Carrier and Wei, arXiv:cond-mat/0403409), while its gaps are usually too narrow, and its spin splittings have had only one test against measurement (Sakano et al., arXiv:1205.3005)."}, "notes": ["The bands, and so the gap, were made self-consistent with spin–orbit coupling, with no atom moved.", "The crystal has an inversion, which with time reversal keeps every level twofold, so no band's spins are split.", "Coordinates of k are in the reciprocal axes of the conventional cell.", "The remaining notes are on the crystal's structure and ground state.", "The gap in r²SCAN+rVV10 is typically 20 to 30% too narrow, by our tests.", "With spin–orbit coupling a gap in r²SCAN+rVV10 is usually too narrow, so it needn't be nearer the real one than the gap without."], "structure": {"cell": {"a": 7.387, "c": 19.98}, "sites": [["Rb", "6c", 0, 0, 0.1999], ["Pt", "3a", 0, 0, 0], ["Pt", "9e", 0.5, 0, 0], ["Se", "18h", 0.1626, 0.8374, 0.6038]], "relaxed_in": "r²SCAN+rVV10", "starting_structure": "a calculated one from the Materials Project"}, "values": {"r²SCAN_gap_without_the_coupling_eV": 1.15, "r²SCAN_gap_with_the_coupling_eV": 0.99, "valence_top_at": "zone-boundary point k = (0, 0.5, 1)", "conduction_bottom_at": "zone-boundary point k = (0, 0.5, 1)", "valence_spin_splitting_meV": 0, "valence_spin_splitting_coefficient_α_eV_Å": 0, "conduction_spin_splitting_meV": 0, "conduction_spin_splitting_coefficient_α_eV_Å": 0}, "ground_state": {"method": "r²SCAN+rVV10", "program": "dft", "energy_above_hull_meV_per_atom": 0, "magnetic_order": "none"}, "notes_on_the_results": {"notes": ["Without the coupling, neither edge is a threefold level that lies clear of the other bands, so no split-off energy is given."]}, "run_times": {"this_property": ["r²SCAN single point, 2 runs (12 atoms): 10 s (3×3×3 k-mesh) and 17 s (5×5×5 k-mesh) on 4 vCPUs (AMD EPYC).", "r²SCAN single point with band energies, 2 runs (12 atoms, 3×3×3 k-mesh): 14 s (bands at 16 k-points) and 21 s (bands at 40 k-points) on 4 vCPUs (AMD EPYC).", "r²SCAN+SOC single point with band energies (12 atoms, 3×3×3 k-mesh, with a search for the band edges over many further k-points): 11 s on 16 vCPUs (AMD EPYC).", "Together these used 7.1 vCPU-minutes."]}}